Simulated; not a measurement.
{"formula": "Zr2PtZn", "space_group": "Amm2", "property": "optical response and colour of a metal", "method": {"name": "r²SCAN", "program": "dft", "known_error": "In our tests on 21 metals, its reflectance near 633 nm missed the measured one by 4 percentage points in the median, but by 19 to 28 in copper, TiN and AuAl₂, and in an earlier test by 38 in VN."}, "notes": ["The spectrum is that of independent particles, without local fields or spin–orbit coupling. The free electrons' damping isn't calculated, but taken as 0.1 eV. The transitions between bands are smeared by 0.1 eV, and their lifetimes, which would smooth peaks and dips, are left out.", "A reflectance is a flat surface's at normal incidence, and the colour is that of its mirror reflection in daylight. They and ε are means over polarisations. The film is free-standing and has that mean ε, and the sunlight is AM1.5G. The sphere is far smaller than the wavelength, and a value for a range is a mean over photon energy.", "The lowest plasmon is taken as the first energy at which ε₁ rises through zero with an ε₂ under 2, or under 5 if that zero is sharp. The strongest peak of energy loss can lie far higher. Over 8 eV ε₁ often grazes zero, so the plasmon can be many eV wide, and another zero could have counted. Its energy hasn't been tested against measurement."], "values": {"unscreened_plasma_energy_of_free_electrons_eV": 3.77, "least_unscreened_plasma_energy_over_polarisations_eV": 3.18, "polarisation_of_plasmon_and_onset": "along b", "lowest_plasmon_eV": 14.16, "interband_onset_eV": null, "reflectance_percent": {"450 nm": 47, "550 nm": 55, "633 nm": 59, "650 nm": 59}, "permittivity_at_633_nm": {"ε1": -4.9, "ε2": 22}, "interband_ε2": {"0.5 eV": 48, "0.75 eV": 57, "1 eV": 37, "1.25 eV": 32, "1.5 eV": 28, "2 eV": 21, "3 eV": 13, "5 eV": 8.9}, "plasmonic_quality_−ε1/ε2_at_633_nm": 0.22, "colour_CIELAB": {"L*": 79, "a*": 1, "b*": 8, "C*": 8}, "sunlight_absorbed_by_an_opaque_piece_percent": 42, "daylight_through_a_10_nm_film_percent": 27, "width_of_hyperbolic_range_eV": 0.0, "absorption_of_a_small_sphere_in_water_um2_per_um3": {"400 to 700 nm": 17, "700 to 1350 nm": 4.8}, "mean_interband_ε2_from_800_to_2500_nm": 42}, "structure": {"cell": {"a": 4.243, "b": 3.451, "c": 10.36}, "sites": [["Zr", "2a", 0, 0, 0], ["Zr", "2b", 0.5, 0, 0.2902], ["Pt", "2a", 0, 0, 0.7265], ["Zn", "2b", 0.5, 0, 0.5637]], "relaxed_in": "r²SCAN", "starting_structure": "a calculated one from the Alexandria database"}, "ground_state": {"method": "r²SCAN", "program": "dft", "energy_above_hull_meV_per_atom": 59, "magnetic_order": "none"}, "notes_on_the_results": {"notes": ["The free electrons' plasma energy is 3.77 eV (3.2 along a, 4.6 along b and 3.4 along c). The plasmon is given for light polarised along b, where the crystal conducts best. That polarisation's ε₁ first rises through zero at 3.57 eV, but with an ε₂ of 8.0 that is too damped to count as a plasmon. The lowest zero that is sharp, or has little loss, is the plasmon at 14.16 eV.", "Up to 8 eV, the mean ε₂ of the transitions between bands has local peaks of 64 at 0.6 eV, 12 at 4.2 eV and 7.5 at 7.6 eV. For light polarised along b, the ε₂ of the transitions between bands is already over 1 at 0.3 eV, the lowest energy that is looked at, so no onset is given. A clear window, in which it stays under 1 just above the plasmon, is looked for only where the plasmon lies under 5 eV.", "At 633 nm, by axis, ε is −0.46 + 18i along a, −5.6 + 22i along b and −8.5 + 27i along c. Depending on the polarisation, it reflects 52% along a, 61% along b and 65% along c, a contrast of 13 points.", "The absorption of a small sphere of it in water has no strong, clear peak between 0.5 and 5 eV, but rises to 58 μm² per μm³ by 5 eV. The sphere's plasmon needs ε₁ near −3.5 and a small ε₂.", "From 2.00 eV to 3.63 eV, ε₁ is negative for one polarisation and positive for another, and that is the widest of several such stretches. But to count as hyperbolic it has to be larger in size than ε₂ in both, and no such range is 0.05 eV wide. Within that stretch it comes nearest at 2.76 eV, where ε is 3.9 + 15i along a, −4.0 + 14i along b and 0.46 + 9.3i along c."]}, "run_times": {"this_property": ["r²SCAN single point with independent-particle optics (4 atoms, 756 k-points, 378-point k-mesh for the optics, 66 bands, k·p interpolation between the k-points): 41 s on 4 vCPUs (AMD EPYC)."]}}